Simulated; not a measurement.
{"formula": "Ti10CrSb5", "space_group": "I422", "property": "electric field gradients and quadrupole couplings", "method": {"name": "r²SCAN", "program": "dft", "known_error": "In our tests on 74 crystals, none a known magnet or with a U, 83 quadrupole couplings lay typically 10% from the measured ones, but small ones can be far off, and in four salts with nearly degenerate d orbitals Fe's Mössbauer splittings were mostly 1.6 to 3 times too large."}, "notes": ["The gradients are for atoms at rest. Vzz is the tensor's principal value of largest size. A coupling is the size of eQVzz/h, for the isotope's tabulated quadrupole moment Q (Stone, IAEA, INDC(NDS)-0833, 2021). A site's number counts its element's sites in the structure's order.", "Spin–orbit coupling is left out, which can move the gradients at and beside Sb. In our tests it moved some heavy elements' by next to nothing, and Bi's in Bi₂Se₃ by over half.", "The gradients are those of the magnetic state, whose order, uneven filling of the orbitals or slight distortion can give a site a gradient or an asymmetry that the structure's symmetry forbids. Where it makes a site's atoms differ, the largest is given. An NQR line leaves out the hyperfine field of that order, which would split it.", "The remaining notes are on the crystal's structure and ground state.", "r²SCAN puts the magnetic metals Cr, Fe and Co too low in energy beside many of their compounds, so one that has been made can seem unstable, most of all where that element is among its competing phases.", "r²SCAN can give a metal moments that are too large, or that the real one lacks, and can choose the wrong order."], "caution": "Some of these results are doubtful; see the notes after them.", "values": {"sites": {"Ti1": {"Vzz_1e21_V_per_m2": -3.11, "asymmetry": 0.28, "isotope": "49Ti", "quadrupole_coupling_size_MHz": 18.6, "highest_NQR_line_MHz": 3.95}, "Ti2": {"Vzz_1e21_V_per_m2": -2.43, "asymmetry": 0.13, "isotope": "49Ti", "quadrupole_coupling_size_MHz": 14.5, "highest_NQR_line_MHz": 3.11}, "Cr": {"Vzz_1e21_V_per_m2": 2.08, "asymmetry": 0.0, "isotope": "53Cr", "quadrupole_coupling_size_MHz": 7.56, "highest_NQR_line_MHz": 3.78}, "Sb1": {"Vzz_1e21_V_per_m2": -4.44, "asymmetry": 0.0, "Vzz_axis": "along c (towards a neighbouring Cr)", "isotope": "121Sb", "quadrupole_coupling_size_MHz": 58.3, "highest_NQR_line_MHz": 17.5}, "Sb2": {"Vzz_1e21_V_per_m2": 13.0, "asymmetry": 0.74, "Vzz_axis": "at 62° to its shortest bond (to Ti)", "isotope": "121Sb", "quadrupole_coupling_size_MHz": 171, "highest_NQR_line_MHz": 47.3}}}, "structure": {"cell": {"a": 10.49, "c": 5.283}, "sites": [["Ti", "4c", 0, 0.5, 0], ["Ti", "16k", 0.0758, 0.2198, 0.7633], ["Cr", "2a", 0, 0, 0], ["Sb", "2b", 0, 0, 0.5], ["Sb", "8j", 0.337, 0.837, 0.25]], "relaxed_in": "r²SCAN", "starting_structure": "a calculated one from the Materials Project"}, "ground_state": {"method": "r²SCAN", "program": "dft", "energy_above_hull_meV_per_atom": 18, "magnetic_order": "antiferromagnetic"}, "notes_on_the_results": {"notes": ["By Löwdin's projections, Sb1's p orbital along the axis of Vzz holds 1.29 electrons, and the two across it 1.30 each on average; Sb2's p orbital along the axis of Vzz holds 1.27 electrons, and the two across it 1.32 each on average. These counts move charge from anions to cations, so they compare only between sites with like neighbours, and to about 0.03 electron. In our tests an imbalance of under 0.2 electron followed the gradient poorly.", "At Ti1, Ti2 and Cr, a coarser mesh of k-points may change the gradient by up to a quarter, or by 0.04 × 10²¹ V/m² where it is small."]}, "run_times": {"this_property": ["r²SCAN single point with electric field gradients, 2 runs (32 atoms, spin-polarised): 1.9 min (90 k-points) and 2.5 min (180 k-points) on 16 vCPUs (AMD EPYC).", "r²SCAN single point (32 atoms, 160 k-points, spin-polarised): 2.8 min on 16 vCPUs (AMD EPYC).", "Together these used 1.9 vCPU-hours."]}}